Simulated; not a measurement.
{"formula": "LiVO3", "space_group": "C2/c", "property": "quasiparticle band gap", "method": {"name": "G₀W₀ from r²SCAN with the DFT code's correction for the incomplete basis, without phonons or spin–orbit coupling", "program": "The DFT code, with the basis correction from", "known_error": "In our tests on 28 compounds of Ti, V or Cr, G₀W₀ from r²SCAN with the basis correction and the self-energy's diagonal alone missed 9 measured band gaps by 0.3 eV on average (by 6% in the median) and by 0.9 at worst, and was too wide in 7 and too narrow in 2. It lay from 0.27 eV below to 2.61 eV above the 19 measured optical gaps, which excitons can lower, and differed from them by 32% in the median. Spin–orbit coupling was included in 24 of those tests."}, "notes": ["Excitons absorb light below this gap: by some tens of meV in a covalent semiconductor, by up to several tenths of an eV in an oxide, and by 1 to 4 eV where molecular ions or separate groups, such as NO₂⁻ or VO₄³⁻, hold them.", "Coordinates of k are in the reciprocal axes of the conventional cell."], "caution": "Some of these results are doubtful; see the notes after them.", "structure": {"cell": {"a": 10.228, "b": 8.348, "c": 5.838, "beta": 111.24}, "sites": [["Li", "4e", 0, 0.0794, 0.25], ["Li", "4e", 0, 0.7214, 0.25], ["V", "8f", 0.2149, 0.4047, 0.2357], ["O", "8f", 0.1119, 0.1116, 0.6635], ["O", "8f", 0.1475, 0.4707, 0.9224], ["O", "8f", 0.1478, 0.2266, 0.221]], "relaxed_in": "r²SCAN", "starting_structure": "a calculated one from the Materials Project"}, "values": {"band_gap_eV": 5.22, "gap_type": "indirect", "valence_top_at": "Γ", "conduction_bottom_at": "zone-boundary point k = (1, 0, 0)", "least_direct_gap_eV": 5.36, "least_direct_gap_at": "zone-boundary point k = (1, 0, 0)", "numerical_error_eV": 0.25, "quasiparticle_weight_at_valence_top": 0.73, "quasiparticle_weight_at_conduction_bottom": 0.74, "gap_between_the_same_states_in_r²SCAN_eV": 3.44, "gap_between_the_same_states_with_bare_exchange_eV": 15.5}, "measured": ["Measured: band gap 3.1 eV (powder, 295 K, diffuse reflectance)."], "ground_state": {"method": "r²SCAN", "program": "dft", "energy_above_hull_meV_per_atom": 0, "band_gap_eV": 3.42, "magnetic_order": "none"}, "notes_on_the_results": {"notes": ["In r²SCAN the conduction-band bottom is at a point near k = (1.06, 0, −0.23), where G₀W₀'s band is too near its own bottom to tell which is lower.", "On 32 k-points, with the screening and the empty bands cut off at 100 eV, G₀W₀'s gap is an unconverged 5.52 eV between the final edge states. Extrapolating the mesh, from 16 and 32 points, changes that by 0.00 eV. The DFT code's own correction for the incomplete basis, taken from two further runs on that finer mesh, one without it and one with it and with the program's own choice of bands and screening cutoff, changes it by −0.30 eV. The numerical error is about ±0.25 eV, mostly from the basis. The basis's share of that error isn't measured for this crystal, but is taken as 40% of the correction, and at least 0.25 eV.", "The compact d levels of V converge very slowly with the basis in GW, so where they form a band edge, the gap rests on the DFT code's correction for that basis, and may be off by a few tenths of an eV. Its accuracy isn't established for V, where the error may be larger.", "As is usual, this G₀W₀ takes only the self-energy's diagonal, and linearises the quasiparticle equation. The weights Z are from the runs without the basis correction.", "The DFT code gives the quasiparticle levels and their correction for the basis, and our own scripts extrapolate them in k-points and interpolate them onto a denser mesh of k-points."]}, "run_times": {"this_property": ["G₀W₀@r²SCAN quasiparticle energies with their ground state (20 atoms, 16 k-points, 596 bands, 100 eV screening cutoff): 63 s on 4 vCPUs (Intel Xeon).", "G₀W₀@r²SCAN quasiparticle energies with their ground state (20 atoms, 32 k-points, 596 bands, 100 eV screening cutoff): 26 s on 16 vCPUs (AMD EPYC).", "r²SCAN single point with band energies (20 atoms, 36 k-points, bands at 11 k-points): 15 s on 4 vCPUs (Intel Xeon).", "G₀W₀@r²SCAN quasiparticle energies without the basis correction, with their ground state (20 atoms, 32 k-points, 596 bands, 100 eV screening cutoff): 67 s on 4 vCPUs (Intel Xeon).", "G₀W₀@r²SCAN quasiparticle energies with the basis correction, with their ground state (20 atoms, 32 k-points, 411 bands, 100 eV screening cutoff): 69 s on 4 vCPUs (Intel Xeon).", "Together these used 21 vCPU-minutes."]}}